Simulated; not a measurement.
{"step": "cyclo[C(CH2CH3)(SiH2)CHCHCHCH]* → cyclo[C(CH2CH3)(SiH)CHCHCHCH]* + H*", "face": "CoSi₂(110)", "about": "Part of a network of reactions for the thermal atomic layer deposition of CoSi2 on itself. The slab was cut from the crystal at rev-vdW-DF2's lattice (a = 5.349 Å), and is 7.6 Å thick, with its lowest 60% of atoms held and Co and Si outermost. In rev-vdW-DF2 its surface energy is 16% above that of the lowest face that was tried, (111), at chemical potentials midway between those of the film's equilibria with its two neighbouring solids. In rev-vdW-DF2's tests of this slab with Cl, CO and an adatom, a finer k-mesh than the energies' moved an energy of adsorption by up to 0.03 eV (1.8%), a wider cell (where the site was the same) by 0.02 eV (1.3%), and more held layers by 0.03 eV (1.8%), where the percentages are of those energies' mean size.", "method": "Plane-wave PAW DFT in our DFT code. rev-vdW-DF2 made the structures and vibrations, from starts that learned potentials proposed, and r²SCAN+rVV10, optB88-vdW and RPBE are single points on those structures. optB88-vdW is close kin to rev-vdW-DF2, so their agreement shows little, and RPBE has no dispersion, so it binds large fragments too weakly. A star marks what is adsorbed. Each fragment is alone in its cell on a clean face, where a film that grows is crowded and rough. Energies are electronic, with no zero-point energy unless they say so. The slab is Co30Si60, with its lowest 54 atoms held, in a cell of 1.21 nm² by 27.5 Å, with a dipole correction. Its k-mesh is 2×2 shifted for structures and 3×3 shifted for energies, which are extrapolated from a Gaussian smearing of 0.2 eV. Each energy had a search for lower electronic states. rev-vdW-DF2's also tested for a magnet, and the other methods have spin only where it found one. Wavenumbers are with the slab held still, so by the reduced mass the stretch of a bond to one of its atoms is too low, by up to about half where that atom is much the lighter. Reactants and products are each at their lowest found, and apart, from runs that aren't among those timed here. Atoms count as bonded within 1.22 times the sum of their covalent radii plus 0.1 Å, and hollows of different stacking aren't told apart.", "search": "The learned potential PET-MAD began 18 scans and 40 guesses with the bonds half made, and refined the lowest, which it also tried at 24 other places. Another learned potential climbed from 32 copies of the lowest tops. DFT tried 4 of the lowest paths, and a lower one may exist. Moves between sites and conformers are taken to be faster than the step. One calculator jumped between all these structures, which is the likely cause of any warning on its trajectory's energy.", "known_errors": ["Against 15 barriers of small molecules on Ru, Rh, Ir and NiAl, derived from measurements (three are those of functionals that match molecular beams, one of them RPBE), the mean absolute error was 0.41 eV (46% of the mean size) in rev-vdW-DF2, 0.50 (55%) in r²SCAN+rVV10, 0.35 (39%) in optB88-vdW and 0.16 (18%) in RPBE. On average rev-vdW-DF2 put the 7 from the gas 0.56 eV (77%) too low, the 5 splittings on the surface 0.29 eV (31%) too low and the 3 recombinations 0.28 eV (22%) too high. In rev-vdW-DF2, 29 differences between them of over 0.2 eV (0.87 on average) were 58% off, and 86% had the right sign. So rev-vdW-DF2 missed our pass mark (0.2 eV and 25%, with differences under 50% off and 85% right in sign). RPBE met it. Trends between faces are barely tested. No measured case had a halogen, a precursor or a large ligand, or was on Mo or a silicide.", "A random 162 steps were searched again on PET-MAD alone, about three times as hard and from another seed. In rev-vdW-DF2 its top was over 0.1 eV lower (about 14% of a typical barrier) in 24, and that much higher in 11. Only 10 of the lower ones were converged saddles that lead to the products, and those were at most 0.5 eV lower.", "As a test of the program alone, VASP made r²SCAN+rVV10 single points on the same structures for 1099 steps of smaller fragments without spin. Its barriers differed from our DFT code's by a mean 0.004 eV (0.6% of their mean size), and by at most 0.03."], "outcome": "In DFT a rough band between a minimum of the reactants and one of the products showed no saddle above both, so the top is the highest minimum on it.", "top_above_the_reactants_eV": {"rev-vdW-DF2": 0.12, "r²SCAN+rVV10": 0.09, "optB88-vdW": 0.16, "RPBE": 0.16, "range": "0.07 eV, 53% of their mean size (0.07 eV without RPBE)"}, "reaction_energy_eV": {"rev-vdW-DF2": 0.06, "r²SCAN+rVV10": 0.04, "optB88-vdW": 0.07, "RPBE": 0.09, "range": "0.05 eV, of values near zero (0.03 eV without RPBE)", "signs": "agree"}, "rates": {"about": "By transition-state theory, at kT/h over the highest in free energy of the top and the two sides, with no tunnelling, diffusion or count of equivalent paths. Where two fragments meet, a constant is per site, and is to be multiplied by both coverages. The adsorbate's atoms vibrate harmonically on a rigid slab, with imaginary modes and those under 50 cm⁻¹ raised to that, which understates the entropy of what is loosely bound.", "°C": [200, 300, 400], "forward": {"rev-vdW-DF2_zero_point_change_to_the_top_eV": -0.05, "rev-vdW-DF2_prefactor_over_the_top_at_300_°C_per_s": "2.1e+13", "log10_rate_constant_per_s": {"rev-vdW-DF2": [12.5, 12.7, 12.9], "r²SCAN+rVV10": [12.7, 12.9, 13.1], "optB88-vdW": [12.0, 12.4, 12.6], "RPBE": [12.0, 12.3, 12.6], "range": [0.7, 0.6, 0.5], "range_without_RPBE": [0.7, 0.5, 0.5]}}, "backward": {"rev-vdW-DF2_zero_point_change_to_the_top_eV": -0.01, "rev-vdW-DF2_prefactor_over_the_top_at_300_°C_per_s": "1.6e+13", "log10_rate_constant_per_s": {"rev-vdW-DF2": [12.7, 12.9, 13.0], "r²SCAN+rVV10": [12.7, 12.8, 13.0], "optB88-vdW": [12.3, 12.6, 12.8], "RPBE": [12.6, 12.8, 12.9], "range": [0.4, 0.3, 0.2], "range_without_RPBE": [0.4, 0.3, 0.2]}}}, "in_rev-vdW-DF2": {"apart": {"cyclo[C(CH2CH3)(SiH2)CHCHCHCH]*": "Si to 1 Co and 1 Si; H to 1 Co; C to 1 Si (×2)", "cyclo[C(CH2CH3)(SiH)CHCHCHCH]*": "Si to 1 Co and 1 Si; C to 1 Si (×2)", "H*": "H to 1 Co and 1 Si"}, "along_the_path": {"before": {"eV_against_the_top_on_the_structures_mesh": -0.13, "parting_Si9–H11_Å": 1.69, "bonded": "Si to 1 Co and 1 Si; H to 1 Co; C to 1 Si (×2)"}, "top": {"eV_against_the_top_on_the_structures_mesh": 0.0, "parting_Si9–H11_Å": 2.46, "bonded": "Si to 1 Co and 1 Si; H to 1 Co and 1 Si; C to 1 Si (×2)"}, "after": {"eV_against_the_top_on_the_structures_mesh": 0.0, "parting_Si9–H11_Å": 2.46, "bonded": "Si to 1 Co and 1 Si; H to 1 Co and 1 Si; C to 1 Si (×2)"}}, "at_the_top": {"bonds_to_the_slab_Å": {"Si9–Co(s)": [2.23], "Si9–Si(s)": [2.35], "H11–Co(s)": [1.55], "H11–Si(s)": [1.81], "C16–Si(s)": [1.94], "C18–Si(s)": [1.97]}, "own_bonds_Å": {"C1–C5": 1.53, "C5–C8": 1.55, "C8–Si9": 1.92, "Si9–H10": 1.5, "C8–C12": 1.5, "C12–C14": 1.34, "C14–C16": 1.5, "C8–C18": 1.57, "C16–C18": 1.55}, "bader_charge_e": -1.15, "bader_charges_e": {"C1": 0.02, "C5": 0.05, "C8": -0.59, "Si9": 1.52, "C12": -0.06, "C14": -0.06, "C16": -0.57, "C18": -0.57}, "work_function_eV": {"clean": 5.09, "with_it": 4.45}, "d_band_centre_of_the_bonded_atoms_when_clean_eV": -1.17, "largest_move_of_a_slab_atom_Å": 0.29, "wavenumbers_cm-1": "64 87 92 137 173 198 203 244 270 302 321 361 379 417 461 529 561 604 642 713 734 741 767 788 851 899 904 930 991 1002 1013 1041 1064 1083 1098 1123 1180 1216 1260 1297 1314 1368 1427 1443 1447 1561 1683 2096 2894 2907 2932 2934 2947 2990 3009 3068 3089", "structure_Å": "C1 0.00 0.00 3.94; H2 0.29 0.45 4.90; H3 0.88 -0.54 3.55; H4 -0.22 0.83 3.24; C5 -1.20 -0.93 4.11; H6 -0.93 -1.76 4.79; H7 -2.03 -0.38 4.61; C8 -1.78 -1.52 2.80; Si9 -0.37 -2.48 1.91; H10 0.52 -3.13 2.93; H11 1.08 -0.67 1.08; C12 -2.92 -2.45 3.09; H13 -2.80 -3.36 3.68; C14 -4.09 -2.02 2.58; H15 -5.05 -2.51 2.71; C16 -3.93 -0.76 1.79; H17 -4.57 0.06 2.17; C18 -2.42 -0.42 1.88; H19 -2.27 0.57 2.33; Co(s) 0.33 -1.52 0.02; Si(s) -0.46 -3.86 0.01; Si(s) 0.76 0.73 -0.01; Si(s) -4.46 -1.09 -0.04; Si(s) -1.65 -0.21 0.07"}}, "notes": ["Another path has a saddle in rev-vdW-DF2, at +0.16 eV from this top."], "run_times": ["a search for a fragment's poses with the learned potential PET-MAD (109 atoms): 1,077 s on 16 vCPUs (AMD EPYC).", "a search for a step's saddles with the learned potential PET-MAD (109 atoms): 915 s on 16 vCPUs (AMD EPYC).", "rev-vdW-DF2 search for a saddle and its ends in our DFT code, with the learned potential PET-MAD choosing the steps (109 atoms): 3,263 s on 16 vCPUs (Intel Xeon).", "rev-vdW-DF2 relaxation of a slab in our DFT code (90 atoms): 25 s on 16 vCPUs (AMD EPYC).", "rev-vdW-DF2 single point on a slab in our DFT code, with a search for lower electronic states, 3 runs (90 to 109 atoms): 54 to 509 s each on 16 vCPUs (AMD EPYC, Intel Xeon).", "r²SCAN+rVV10 single point on a slab in our DFT code, with a search for lower electronic states, 2 runs (90 to 109 atoms): 253 to 262 s each on 16 vCPUs (Intel Xeon).", "optB88-vdW single point on a slab in our DFT code, with a search for lower electronic states, 2 runs (90 to 109 atoms): 70 to 86 s each on 16 vCPUs (AMD EPYC, Intel Xeon).", "RPBE single point on a slab in our DFT code, with a search for lower electronic states, 2 runs (90 to 109 atoms): 65 to 101 s each on 16 vCPUs (AMD EPYC, Intel Xeon).", "searches for saddles and their ends with a learned potential, and not DFT (109 atoms): 20 s on one shared H100.", "rev-vdW-DF2 force constants of an adsorbate by finite differences in our DFT code, 4 runs (109 atoms): 370 to 1,580 s each on 16 vCPUs (AMD EPYC, Intel Xeon)."]}